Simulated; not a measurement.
{"formula": "Y2ScAgO", "space_group": "P4/mmm", "property": "orbital make-up of the electronic states", "method": {"name": "r²SCAN, with Löwdin's projections of the states", "program": "our DFT code", "known_error": "In our tests on 61 crystals, our DFT code and VASP agreed within 0.05 eV on a centre and 1 point on a share nine times in ten, but another choice of orbitals often changes a share by 10 to 60% of itself, and typically moves a centre by 0.1 eV, or by 0.3 for an early metal's d and 0.7 for a metal's p."}, "notes": ["Our DFT code projects the states on free atoms' orbitals, made orthogonal by Löwdin's method, and our own script averages over energy, so counts and shares are approximate.", "A shell's centre is the mean energy of the middle 80% of its filled states, over all its element's atoms, and its marks are the means around their 10% and 90% points. Its count includes its share of the bonds, so a formally empty shell has one too.", "What a shell has below the lowest energy that is counted, as in the 2s bands of N, O and F, is left out, so its count can be short.", "Energies are from the Fermi level, and states are counted down to −12 eV. A shell may have gaps between its marks, so its centre is a mean and needn't be a level. Weight in a distant band can pull a mark far out, and the centre too.", "Densities of states are of both spins, and are converged to about 5%, except beside narrow peaks and in dips. Those at the Fermi level are averaged over about 0.1 eV, so beside a steep edge they take in its tail.", "The rest of the states lies in shells that aren't named, such as most elements' outer s, or in no orbital, as between the atoms. Most metals' empty p shells aren't projected on, so their neighbours' counts and shares take in part of that weight.", "The d shells of Y and Sc are wide enough to take in part of the neighbours' states, so their weight in the filled states and at the Fermi level can be too high."], "structure": {"cell": {"a": 4.807, "c": 4.305}, "sites": [["Y", "2e", 0, 0.5, 0.5], ["Sc", "1a", 0, 0, 0], ["Ag", "1c", 0.5, 0.5, 0], ["O", "1b", 0, 0, 0.5]], "relaxed_in": "r²SCAN", "starting_structure": "a calculated one from the Alexandria database"}, "values": {"filled_shells": {"Y 4d": {"electrons_per_atom": 2.1, "centre_eV": -1.84, "lower_mark_eV": -6.2, "upper_mark_eV": -0.2}, "Sc 3d": {"electrons_per_atom": 1.7, "centre_eV": -1.78, "lower_mark_eV": -6.7, "upper_mark_eV": -0.2}, "Ag 4d": {"electrons_per_atom": 9.7, "centre_eV": -4.87, "lower_mark_eV": -5.0, "upper_mark_eV": -4.7}, "O 2p": {"electrons_per_atom": 4.9, "centre_eV": -6.69, "lower_mark_eV": -7.4, "upper_mark_eV": -6.0}}, "states_at_the_fermi_level_per_eV_per_atom": 0.83, "mean_states_per_eV_per_atom_in_ranges_from_the_fermi_level": {"−1.5 to 0 eV": 0.63, "−0.3 to 0 eV": 0.73, "0 to 0.3 eV": 0.81, "0 to 1.5 eV": 0.81}, "shares_at_the_fermi_level_percent": {"Y 4d": 55, "Sc 3d": 30, "Ag 4d": 3, "O 2p": 1, "the rest": 12}, "states_at_the_fermi_level_per_eV_per_atom_of_its_element": {"Y 4d": 1.13, "Sc 3d": 1.23, "Ag 4d": 0.13, "O 2p": 0.024}}, "ground_state": {"method": "r²SCAN", "program": "our DFT code", "energy_above_hull_meV_per_atom": 76, "magnetic_order": "none"}, "notes_on_the_results": {"notes": ["Within 1.5 eV of the Fermi level the density of states, per eV and atom and averaged over about 0.1 eV, is highest (1.14) at +1.25 eV. Within 1.5 eV of the Fermi level it is lowest (0.42) at −1.40 eV."]}, "run_times": {"this_property": ["Our DFT code, r²SCAN single point with density of states (5 atoms, 8×8×8 k-mesh, 2,940-point k-mesh for the density of states): 23 s on 4 vCPUs (AMD EPYC)."]}}